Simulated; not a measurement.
{"formula": "AsSe2", "space_group": "C2/m", "property": "phonon spectrum", "method": {"name": "harmonic phonons by finite displacements in r²SCAN+rVV10", "program": "Our DFT code for the forces and phonopy 4.13 for the interpolation, with our own scripts for the force constants and sums", "known_error": "In our tests of r²SCAN, 11 of 136 crystals with a measured structure had an imaginary mode, and in 7 crystals whose lowest mode was at 20i to 73i cm⁻¹, VASP's lay within 9 cm⁻¹ of it."}, "notes": ["The force constants are from frozen waves at 6 distinct wavevectors, on a superlattice that is at least 7 Å across.", "The LO–TO splitting is from Born charges and ε∞ found by perturbation theory in our DFT code with r²SCAN.", "The optical frequencies at Γ are without the shift of the longitudinal modes.", "The zone's boundary is listed only where a wave doubles the cell.", "The dispersion's lines are in the reciprocal axes of the conventional cell, and run from Γ up to the wave that doubles the primitive cell. A point with * is interpolated, which is least sure for the lowest branches, and can make a real mode imaginary. At ζ = 0 the longitudinal modes have their shift for that direction. On a superlattice under 10 Å across, a low mode with * can be off by half or more, as one was in our test of HfVGe.", "A negative frequency is an imaginary one.", "Wavevectors q are in the reciprocal axes of the conventional cell."], "caution": "Some of these results are doubtful; see the notes after them.", "structure": {"cell": {"a": 15.691, "b": 3.849, "c": 12.05, "beta": 124.97}, "sites": [["As", "4i", 0.1293, 0, 0.4377], ["As", "4i", 0.1836, 0, 0.0597], ["Se", "4i", 0.1675, 0, 0.8498], ["Se", "4i", 0.2973, 0, 0.6496], ["Se", "4i", 0.4084, 0, 0.4375], ["Se", "4i", 0.467, 0, 0.0671]], "relaxed_in": "r²SCAN+rVV10", "starting_structure": "a guess, made by putting other elements into another crystal's structure, and relaxing or resizing it with learned potentials"}, "values": {"has_imaginary_modes": true, "most_imaginary_frequency_cm-1": -76, "most_imaginary_at": "Γ", "highest_frequency_cm-1": 283, "optical_frequencies_at_gamma_cm-1": [-76, -59, 26, 26, 37, 43, 56, 62, 65, 75, 80, 94, 104, 118, 124, 130, 137, 141, 146, 147, 151, 166, 168, 170, 174, 181, 193, 255, 258, 263, 266, 273, 279], "highest_longitudinal_frequency_at_gamma_cm-1": 280, "frequencies_at_zone_boundary_cm-1": {"q = (0, 0, 1/2)": [-74, -62, 15, 17, 18, 20, 33, 37, 40, 44, 65, 74, 74, 75, 99, 100, 119, 124, 133, 133, 144, 146, 147, 150, 168, 168, 174, 178, 185, 189, 256, 257, 263, 264, 274, 280], "q = (1/2, 1/2, 0)": [-58, -39, 38, 44, 66, 67, 69, 77, 81, 83, 91, 92, 94, 99, 110, 116, 116, 125, 130, 134, 139, 140, 140, 142, 152, 152, 158, 158, 177, 188, 255, 258, 262, 265, 267, 269], "q = (1/2, 1/2, 1/2)": [-54, -44, 40, 44, 66, 67, 73, 75, 81, 84, 90, 90, 97, 98, 111, 115, 120, 122, 130, 132, 136, 139, 142, 145, 152, 153, 157, 158, 183, 185, 255, 258, 263, 265, 267, 269], "q = (1, 0, 0)": [-50, -43, -21, -15, 34, 34, 39, 45, 71, 74, 78, 80, 80, 92, 96, 98, 128, 128, 129, 133, 134, 139, 153, 155, 157, 159, 177, 183, 209, 210, 253, 256, 256, 260, 278, 282], "q = (1, 0, 1/2)": [-49, -49, -19, -14, 30, 35, 45, 48, 71, 72, 75, 78, 82, 93, 97, 98, 127, 128, 128, 132, 134, 139, 153, 156, 157, 157, 176, 181, 211, 212, 253, 256, 256, 260, 278, 283]}, "dispersion_cm-1": {"(ζ, 0, 0)": {"ζ = 0": [-76, -59, 0, 0, 0, 26, 26, 37, 43, 56, 62, 65, 75, 80, 94, 104, 118, 124, 130, 137, 142, 146, 147, 151, 166, 170, 170, 181, 193, 205, 255, 258, 263, 266, 273, 279], "ζ = 1/2*": [-65, -56, 16, 19, 28, 30, 45, 50, 51, 58, 66, 69, 74, 87, 100, 103, 121, 126, 129, 131, 142, 147, 147, 149, 164, 165, 175, 181, 201, 207, 255, 256, 260, 262, 276, 281], "ζ = 1": [-50, -43, -21, -15, 34, 34, 39, 45, 71, 74, 78, 80, 80, 92, 96, 98, 128, 128, 129, 133, 134, 139, 153, 155, 157, 159, 177, 183, 209, 210, 253, 256, 256, 260, 278, 282]}, "(0, ζ, 0)": {"ζ = 0": [-62, 0, 0, 0, 24, 26, 37, 43, 56, 62, 65, 75, 80, 94, 104, 118, 123, 130, 137, 141, 146, 147, 151, 166, 168, 170, 174, 177, 181, 193, 255, 258, 263, 266, 273, 279], "ζ = 1/2*": [-51, -31, 29, 35, 62, 67, 73, 77, 83, 86, 88, 90, 93, 94, 112, 116, 117, 122, 130, 133, 136, 140, 142, 149, 151, 155, 155, 158, 177, 188, 255, 258, 263, 265, 267, 269], "ζ = 1": [-50, -43, -21, -15, 34, 34, 39, 45, 71, 74, 78, 80, 80, 92, 96, 98, 128, 128, 129, 133, 134, 139, 153, 155, 157, 159, 177, 183, 209, 210, 253, 256, 256, 260, 278, 282]}, "(0, 0, ζ)": {"ζ = 0": [-76, -59, 0, 0, 0, 26, 27, 37, 43, 56, 62, 65, 75, 80, 94, 104, 118, 124, 130, 137, 142, 146, 147, 151, 166, 170, 172, 178, 181, 193, 255, 258, 263, 266, 274, 280], "ζ = 1/4*": [-75, -61, 8, 11, 19, 23, 25, 39, 43, 48, 65, 68, 74, 78, 96, 103, 119, 124, 131, 136, 143, 146, 147, 151, 167, 169, 173, 178, 183, 192, 256, 258, 263, 265, 274, 280], "ζ = 1/2": [-74, -62, 15, 17, 18, 20, 33, 37, 40, 44, 65, 74, 74, 75, 99, 100, 119, 124, 133, 133, 144, 146, 147, 150, 168, 168, 174, 178, 185, 189, 256, 257, 263, 264, 274, 280]}}, "density_of_states": {"bin_width_cm-1": 20, "percent_of_modes": [1, 4, 6, 9, 12, 9, 14, 14, 6, 3, 1, 0, 7, 10, 0], "percent_imaginary": 2.9}, "mean_frequency_cm-1": null, "zero_point_energy_meV_per_atom": null, "vibrational_entropy_J_per_K_mol_atoms": null, "isochoric_heat_capacity_J_per_K_mol_atoms": null}, "ground_state": {"method": "r²SCAN+rVV10", "program": "our DFT code", "energy_above_hull_meV_per_atom": 37, "magnetic_order": "none"}, "notes_on_the_results": {"notes": ["There are imaginary modes at 6 of the 6 wavevectors that were calculated. The lowest calculated mode is 76i cm⁻¹ at Γ. It has 66% of its kinetic energy on As and 34% on Se, and moves the atoms mostly along b. As moves furthest. So the crystal would distort at 0 K, unless zero-point motion prevents it. Heat can make such a structure stable, which harmonic phonons can't show.", "The sums over the modes don't count as values, since they need every mode to be real. With every imaginary mode, which is 2.9% of all, taken as a real one of the same size, the sums over the zone give a mean frequency of 134 cm⁻¹, a zero-point energy of 24.9 meV per atom, and at 298 K an entropy of 40.7 and a heat capacity of 23.9 J/(K·mol of atoms). The lowest gap in the spectrum runs from 214 to 253 cm⁻¹.", "The remaining notes are on the crystal's structure and ground state.", "Another structure of this formula, one from Alexandria in space group C2, lies 22 meV per atom below the crystal.", "At its size, the gap in r²SCAN+rVV10 is typically 20 to 40% too narrow, by our tests, and can be under half the real one."]}, "run_times": {"this_property": ["Our DFT code, r²SCAN+rVV10 single point, 97 runs: from 28 s (12 atoms, 256 k-points) to 1.8 min (24 atoms, 128 k-points) on 16 vCPUs (AMD EPYC), summing to 1.7 h.", "Our DFT code, r²SCAN DFPT permittivity and Born charges with their ground state (12 atoms, 120 k-points, 540-point k-mesh for the density and further k-points of its own for the field's response): 2.3 min on 16 vCPUs (AMD EPYC).", "phonopy, phonon spectrum and thermal properties from given force constants (12 atoms): 5 s on 4 vCPUs (AMD EPYC).", "phonopy, phonon density of states from given force constants (12 atoms): 3 s on 4 vCPUs (AMD EPYC).", "phonopy, phonon dispersion from given force constants (12 atoms): 2 s on 4 vCPUs (AMD EPYC).", "Together these used 28 vCPU-hours."]}}